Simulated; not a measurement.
{"formula": "MgPSeS2", "space_group": "C2/m", "property": "infrared spectrum", "method": {"name": "r²SCAN+rVV10, from the harmonic vibrations at Γ and the Born charges, with the response to a field in r²SCAN", "program": "dft", "known_error": "In our tests of r²SCAN on 200 measured infrared and Raman lines of 41 crystals, half of the frequencies were within 1.6% and nine in ten within 7%, soft ones worst, but no intensity was compared with a measurement."}, "notes": ["By symmetry, the optical modes are 8Ag + 7Bg, seen in Raman spectra alone; and 5Au + 7Bu, seen in infrared spectra alone.", "Only a few kinds of bond are examined in naming a mode's motion, so it may also stretch others.", "The lines are at their harmonic, transverse frequencies. Stability away from Γ wasn't calculated. Intensities are areas, averaged over directions and for a mole of the formula as it's written. A relative one has the largest as 100, and is null where symmetry forbids the line. Brackets give the direction of the field that is absorbed. Only the main shares of the kinetic energy are given.", "The remaining notes are on the crystal's structure and ground state.", "The gap in r²SCAN+rVV10 is typically 20 to 30% too narrow, by our tests."], "caution": "Some of these results are doubtful; see the notes after them.", "values": {"infrared_active_lines": 12, "strongest_line_cm-1": 566, "its_intensity_km_per_mol": 357, "total_intensity_km_per_mol": 1566, "highest_polar_longitudinal_frequency_cm-1": 593, "lines": [{"frequency_cm-1": 72, "symmetry": "Bg", "relative_intensity": null, "raman_active": true, "kinetic_energy": "Se 58%, S 21%, Mg 21%", "motion": "turns P₂Se₂S₄ groups"}, {"frequency_cm-1": 105, "symmetry": "Ag", "relative_intensity": null, "raman_active": true, "kinetic_energy": "Se 69%, S 22%", "motion": "turns P₂Se₂S₄ groups"}, {"frequency_cm-1": 119, "symmetry": "Bg", "relative_intensity": null, "raman_active": true, "kinetic_energy": "S 64%, Se 20%", "motion": "turns P₂Se₂S₄ groups"}, {"frequency_cm-1": 140, "symmetry": "Bu (⊥ b)", "relative_intensity": 2, "raman_active": false, "kinetic_energy": "Se 55%, S 34%", "motion": "bends P₂Se₂S₄ groups"}, {"frequency_cm-1": 147, "symmetry": "Au (∥ b)", "relative_intensity": 0, "raman_active": false, "kinetic_energy": "Se 51%, S 42%", "motion": "bends P₂Se₂S₄ groups"}, {"frequency_cm-1": 152, "symmetry": "Ag", "relative_intensity": null, "raman_active": true, "kinetic_energy": "Se 76%", "motion": "bends P₂Se₂S₄ groups"}, {"frequency_cm-1": 172, "symmetry": "Bu (⊥ b)", "relative_intensity": 5, "raman_active": false, "kinetic_energy": "Mg 39%, Se 27%, P 19%"}, {"frequency_cm-1": 182, "symmetry": "Bg", "relative_intensity": null, "raman_active": true, "kinetic_energy": "S 54%, Mg 34%", "motion": "bends P₂Se₂S₄ groups"}, {"frequency_cm-1": 183, "symmetry": "Au (∥ b)", "relative_intensity": 0, "raman_active": false, "kinetic_energy": "S 88%", "motion": "bends P₂Se₂S₄ groups"}, {"frequency_cm-1": 202, "symmetry": "Bu (⊥ b)", "relative_intensity": 23, "raman_active": false, "kinetic_energy": "Mg 50%, P 23%, S 21%", "motion": "stretches Mg–Se"}, {"frequency_cm-1": 217, "symmetry": "Au (∥ b)", "relative_intensity": 29, "raman_active": false, "kinetic_energy": "S 60%, Mg 29%", "motion": "bends P₂Se₂S₄ groups"}, {"frequency_cm-1": 221, "symmetry": "Ag", "relative_intensity": null, "raman_active": true, "kinetic_energy": "S 55%, Mg 35%", "motion": "bends P₂Se₂S₄ groups"}, {"frequency_cm-1": 229, "symmetry": "Ag", "relative_intensity": null, "raman_active": true, "kinetic_energy": "S 70%, Se 21%", "motion": "bends P₂Se₂S₄ groups"}, {"frequency_cm-1": 232, "symmetry": "Bg", "relative_intensity": null, "raman_active": true, "kinetic_energy": "S 41%, Mg 35%, P 17%"}, {"frequency_cm-1": 240, "symmetry": "Au (∥ b)", "relative_intensity": 75, "raman_active": false, "kinetic_energy": "Mg 51%, S 39%", "motion": "stretches Mg–S and Mg–Se"}, {"frequency_cm-1": 249, "symmetry": "Bg", "relative_intensity": null, "raman_active": true, "kinetic_energy": "Mg 50%, S 41%", "motion": "stretches Mg–S"}, {"frequency_cm-1": 261, "symmetry": "Ag", "relative_intensity": null, "raman_active": true, "kinetic_energy": "Mg 49%, S 40%", "motion": "stretches Mg–S"}, {"frequency_cm-1": 262, "symmetry": "Bu (⊥ b)", "relative_intensity": 77, "raman_active": false, "kinetic_energy": "S 57%, Mg 38%", "motion": "bends P₂Se₂S₄ groups"}, {"frequency_cm-1": 270, "symmetry": "Bg", "relative_intensity": null, "raman_active": true, "kinetic_energy": "Mg 51%, S 42%", "motion": "stretches Mg–S"}, {"frequency_cm-1": 331, "symmetry": "Bu (⊥ b)", "relative_intensity": 11, "raman_active": false, "kinetic_energy": "S 50%, Mg 34%", "motion": "stretches Mg–S"}, {"frequency_cm-1": 334, "symmetry": "Ag", "relative_intensity": null, "raman_active": true, "kinetic_energy": "S 65%, P 22%"}, {"frequency_cm-1": 391, "symmetry": "Bu (⊥ b)", "relative_intensity": 33, "raman_active": false, "kinetic_energy": "P 50%, S 21%, Se 15%", "motion": "stretches P–Se"}, {"frequency_cm-1": 496, "symmetry": "Ag", "relative_intensity": null, "raman_active": true, "kinetic_energy": "P 81%"}, {"frequency_cm-1": 517, "symmetry": "Bu (⊥ b)", "relative_intensity": 84, "raman_active": false, "kinetic_energy": "P 59%, S 38%", "motion": "stretches P–S symmetrically"}, {"frequency_cm-1": 561, "symmetry": "Ag", "relative_intensity": null, "raman_active": true, "kinetic_energy": "P 76%, S 24%", "motion": "stretches P–S symmetrically"}, {"frequency_cm-1": 566, "symmetry": "Au (∥ b)", "relative_intensity": 100, "raman_active": false, "kinetic_energy": "P 61%, S 39%", "motion": "stretches P–S antisymmetrically"}, {"frequency_cm-1": 567, "symmetry": "Bg", "relative_intensity": null, "raman_active": true, "kinetic_energy": "P 62%, S 37%", "motion": "stretches P–S antisymmetrically"}]}, "structure": {"cell": {"a": 6.222, "b": 10.607, "c": 6.987, "beta": 106.26}, "sites": [["Mg", "4g", 0, 0.1696, 0], ["P", "4i", 0.4397, 0, 0.836], ["Se", "4i", 0.2545, 0, 0.2606], ["S", "8j", 0.2409, 0.3385, 0.239]], "relaxed_in": "r²SCAN+rVV10", "starting_structure": "a calculated one from the Open Quantum Materials Database"}, "ground_state": {"method": "r²SCAN+rVV10", "program": "dft", "energy_above_hull_meV_per_atom": 5, "magnetic_order": "none"}, "notes_on_the_results": {"notes": ["The second strongest line, at 517 cm⁻¹, is 84% as strong as the strongest, so a small error could make them change places.", "The Born charges, as means over directions and each element's atoms, are 2.08 for Mg, 2.07 for P, −1.21 for Se and −1.47 for S. A line's dipole needn't follow from the mean Born charges, since their principal values run from 1.23 to 2.53 for Mg, from 0.95 to 2.70 for P, from −1.78 to −0.68 for Se and from −2.32 to −0.75 for S."]}, "run_times": {"this_property": ["r²SCAN+rVV10 finite-difference Γ-point phonons with their ground state (10 atoms, 84 k-points): 51 s on 16 vCPUs (AMD EPYC).", "r²SCAN DFPT permittivity and Born charges with their ground state (10 atoms, 84 k-points, further k-points of its own for the field's response): 22 s on 16 vCPUs (AMD EPYC).", "Together these used 19 vCPU-minutes."]}}